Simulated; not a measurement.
{"formula": "Sr2SnTe3", "space_group": "Immm", "property": "effective masses", "method": {"name": "r²SCAN+rVV10 without spin–orbit coupling or phonons, as the bare bands' conductivity masses, averaged over each edge's carriers at 300 K", "program": "The DFT code and BoltzTraP2 26.3.1", "known_error": "In our tests against HSE06 with spin–orbit coupling, r²SCAN's mean masses were 8% off for the electrons of 12 semiconductors and 13% off for the holes of nine, which were mostly too light."}, "notes": ["A carrier's mass is the harmonic mean over directions.", "The distance to the next band is the least at one k-point, among the states within 0.1 eV of the edge.", "Spin–orbit coupling on its heavy atoms can change the masses markedly.", "Coordinates of k are in the reciprocal axes of the conventional cell.", "The remaining notes are on the crystal's structure and ground state.", "The gap in r²SCAN+rVV10 is typically 20 to 30% too narrow, by our tests."], "structure": {"cell": {"a": 4.647, "b": 6.563, "c": 13.991}, "sites": [["Sr", "4i", 0, 0, 0.333], ["Sn", "2a", 0, 0, 0], ["Te", "2d", 0.5, 0, 0.5], ["Te", "4j", 0.5, 0, 0.1608]], "relaxed_in": "r²SCAN+rVV10", "starting_structure": "a calculated one from the Alexandria database"}, "values": {"electron_mass_mₑ": 0.16, "electron_masses_by_direction_mₑ": {"along b": 0.054, "along a": 1.4, "along c": 12}, "electron_density_of_states_mass_mₑ": 0.99, "effective_density_of_conduction_states_at_300_K_per_cm3": 2.5e+19, "conduction_bottom_at": "zone-boundary point k = (0.5, 0.5, 0)", "distance_to_the_next_conduction_band_eV": 1.39, "hole_mass_mₑ": 0.37, "hole_masses_by_direction_mₑ": {"along b": 0.13, "along a": 3.6, "along c": 4.1}, "hole_density_of_states_mass_mₑ": 2.8, "effective_density_of_valence_states_at_300_K_per_cm3": 1.2e+20, "valence_top_at": "near k = (0.13, 0.5, 0.45)", "distance_to_the_next_valence_band_eV": 0.77}, "ground_state": {"method": "r²SCAN+rVV10", "program": "dft", "energy_above_hull_meV_per_atom": 38, "magnetic_order": "none"}, "run_times": {"this_property": ["r²SCAN+rVV10 single point with band energies, 2 runs (6 atoms, 48 k-points): 6 s (bands at 1 k-point) and 10 s (bands at 50 k-points) on 4 vCPUs (AMD EPYC).", "r²SCAN+rVV10 single point with band energies, 5 runs (6 atoms, 48 k-points): from 9 s (bands at 262 k-points) to 13 s (bands at 320 k-points) on 16 vCPUs (AMD EPYC), summing to 56 s.", "BoltzTraP2, band interpolation and Boltzmann transport (6 atoms, 2 bands, 792 irreducible k-points): 23 s on 4 vCPUs (AMD EPYC).", "Together these used 18 vCPU-minutes."]}}